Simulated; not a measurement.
{"series": "Quadrupole couplings: perfect cells of amorphous In–Ga–Zn oxides with Ga:Zn = 2:1", "what_changes": "In's share of the cations, and the rate of cooling where the members' names differ in it", "about": "These values are gathered from the members' own records, and the series may have further members that aren't given here. A pair of members is compared in the methods that have both. The methods disagree on it if two put it in opposite orders, each by more than any stated margin, and it's otherwise too close to tell if one is within that margin. Signs are counted likewise. A percentage is null where the mean size is within the margin. Agreement between methods doesn't show that they're right.", "quantities": [{"quantity": "the mean over a film of the mean size of ¹⁷O's C_Q over a cell's atoms, in MHz", "methods_and_checks": ["Plane-wave PAW DFT in VASP 6.6.1, with the potentials In_d, Ga_d_GW, Zn, O and H, at 450 eV, in a periodic amorphous cell of about 72 metal atoms, made self-consistent at the one k-point (¼, ¼, ¼). Each run begins with a rough one in PBEsol, which in a charged cell gives a BRMIX warning, as it starts from neutral atoms. Every run is a single point at a structure that r²SCAN relaxed in our DFT code, in a cell that a learned potential had quenched. r²SCAN and LAK are meta-GGAs, and HSE06 is a screened hybrid. A quadrupole coupling, as NMR sees it, is C_Q = eQV_zz/h, where V_zz is the largest principal value in size of the electric field gradient at the nucleus, with the atoms at rest and no spin. η is that tensor's asymmetry, from 0 to 1, and near 1 the sign of C_Q means little. Q is 2.85783 for ²H, −25.58 for ¹⁷O, 772 for ¹¹⁵In, 107 for ⁷¹Ga and 122 for ⁶⁷Zn, in mb (Pyykkö, Mol. Phys. 116, 1328, 2018), the last good to 8%. The cores are frozen, so their polarisation is left out. Semicore r²SCAN frees the s and p shells under the metals' d shells, with their _sv_GW potentials at 520 eV. In, Ga and Zn count as bonded to O within 2.65, 2.35 and 2.5 Å, and to H within 2.45, 2.2 and 2.25, and H to O within 1.3. Against PySCF's r²SCAN with all electrons in 11 small molecules, the gradients at In, Ga and Zn were on average 10 to 12% too small with the usual potentials, and 2 to 4% with semicore ones, which free the next s and p shells. With either they were about 4% too small at O, and 3% too large at H. In four cells of amorphous InGaZnO₄, semicore potentials raised In's by 10%, Ga's by 9% and Zn's by 4%. No value here is corrected for that. In five defects' cells with the usual potentials, a cutoff of 600 eV or four k-points moved an element's in r²SCAN by under 1% on average. No larger cell was tried, and no second code has repeated a film. Against seven measured couplings of Zn, Ga and O in crystalline oxides and hydroxides, r²SCAN's median miss was 20%, which misses our bar of 15%, LAK's 20% and HSE06's 18%. r²SCAN's were 20 to 26% too small at three Ga, 43% at the one Zn, and up to 17% too large at three O. With semicore potentials, which we tried afterwards, its median miss was 18%. We found none at In or H, or in a film. The methods share their atoms, so they can agree on a difference that is only the sample's scatter."], "members": [{"member": "In:Ga:Zn = 0:2:1, cooled at 10 K/ps", "note": "Over 8 values, with a standard error of about 0.03.", "r²SCAN": 4.76, "LAK": 4.46, "HSE06": 4.92, "semicore r²SCAN": 4.77}, {"member": "In:Ga:Zn = 1:2:1, cooled at 10 K/ps", "note": "Over 8 values, with a standard error of about 0.05.", "r²SCAN": 4.13, "LAK": 3.87, "HSE06": 4.29, "semicore r²SCAN": 4.13}, {"member": "In:Ga:Zn = 2:2:1, cooled at 10 K/ps", "note": "Over 8 values, with a standard error of about 0.05.", "r²SCAN": 3.97, "LAK": 3.71, "HSE06": 4.13, "semicore r²SCAN": 3.97}, {"member": "In:Ga:Zn = 3:2:1, cooled at 10 K/ps", "note": "Over 8 values, with a standard error of about 0.03.", "r²SCAN": 3.73, "LAK": 3.49, "HSE06": 3.89, "semicore r²SCAN": 3.73}], "agreement": {"margin": 0.08, "all methods": {"on_each_member's_sign": {"agree": 4, "disagree": 0}, "on_each_pair's_order": {"agree": 6, "disagree": 0}}, "LAK against r²SCAN": {"on_each_member's_sign": {"agree": 4, "disagree": 0}, "on_each_pair's_order": {"agree": 6, "disagree": 0}, "mean_difference": -0.265, "mean_absolute_difference_as_percent_of_the_mean_size": 6.4, "mean_absolute_difference_in_changes_between_members_as_percent_of_their_mean_size": 5.5}, "HSE06 against r²SCAN": {"on_each_member's_sign": {"agree": 4, "disagree": 0}, "on_each_pair's_order": {"agree": 6, "disagree": 0}, "mean_difference": 0.16, "mean_absolute_difference_as_percent_of_the_mean_size": 3.9, "mean_absolute_difference_in_changes_between_members_as_percent_of_their_mean_size": 0.0}, "semicore r²SCAN against r²SCAN": {"on_each_member's_sign": {"agree": 4, "disagree": 0}, "on_each_pair's_order": {"agree": 6, "disagree": 0}, "mean_difference": 0.0025, "mean_absolute_difference_as_percent_of_the_mean_size": 0.1, "mean_absolute_difference_in_changes_between_members_as_percent_of_their_mean_size": 0.9}}}, {"quantity": "the mean over a film of the mean size of ⁶⁷Zn's C_Q over a cell's atoms, in MHz", "methods_and_checks": ["Plane-wave PAW DFT in VASP 6.6.1, with the potentials In_d, Ga_d_GW, Zn, O and H, at 450 eV, in a periodic amorphous cell of about 72 metal atoms, made self-consistent at the one k-point (¼, ¼, ¼). Each run begins with a rough one in PBEsol, which in a charged cell gives a BRMIX warning, as it starts from neutral atoms. Every run is a single point at a structure that r²SCAN relaxed in our DFT code, in a cell that a learned potential had quenched. r²SCAN and LAK are meta-GGAs, and HSE06 is a screened hybrid. A quadrupole coupling, as NMR sees it, is C_Q = eQV_zz/h, where V_zz is the largest principal value in size of the electric field gradient at the nucleus, with the atoms at rest and no spin. η is that tensor's asymmetry, from 0 to 1, and near 1 the sign of C_Q means little. Q is 2.85783 for ²H, −25.58 for ¹⁷O, 772 for ¹¹⁵In, 107 for ⁷¹Ga and 122 for ⁶⁷Zn, in mb (Pyykkö, Mol. Phys. 116, 1328, 2018), the last good to 8%. The cores are frozen, so their polarisation is left out. Semicore r²SCAN frees the s and p shells under the metals' d shells, with their _sv_GW potentials at 520 eV. In, Ga and Zn count as bonded to O within 2.65, 2.35 and 2.5 Å, and to H within 2.45, 2.2 and 2.25, and H to O within 1.3. Against PySCF's r²SCAN with all electrons in 11 small molecules, the gradients at In, Ga and Zn were on average 10 to 12% too small with the usual potentials, and 2 to 4% with semicore ones, which free the next s and p shells. With either they were about 4% too small at O, and 3% too large at H. In four cells of amorphous InGaZnO₄, semicore potentials raised In's by 10%, Ga's by 9% and Zn's by 4%. No value here is corrected for that. In five defects' cells with the usual potentials, a cutoff of 600 eV or four k-points moved an element's in r²SCAN by under 1% on average. No larger cell was tried, and no second code has repeated a film. Against seven measured couplings of Zn, Ga and O in crystalline oxides and hydroxides, r²SCAN's median miss was 20%, which misses our bar of 15%, LAK's 20% and HSE06's 18%. r²SCAN's were 20 to 26% too small at three Ga, 43% at the one Zn, and up to 17% too large at three O. With semicore potentials, which we tried afterwards, its median miss was 18%. We found none at In or H, or in a film. The methods share their atoms, so they can agree on a difference that is only the sample's scatter."], "members": [{"member": "In:Ga:Zn = 0:2:1, cooled at 10 K/ps", "note": "Over 8 values, with a standard error of about 0.7.", "r²SCAN": 23.6, "LAK": 24.0, "HSE06": 24.1, "semicore r²SCAN": 24.5}, {"member": "In:Ga:Zn = 1:2:1, cooled at 10 K/ps", "note": "Over 8 values, with a standard error of about 1.0.", "r²SCAN": 22.7, "LAK": 23.0, "HSE06": 23.2, "semicore r²SCAN": 23.4}, {"member": "In:Ga:Zn = 2:2:1, cooled at 10 K/ps", "note": "Over 8 values, with a standard error of about 0.8.", "r²SCAN": 20.3, "LAK": 20.6, "HSE06": 20.9, "semicore r²SCAN": 21.1}, {"member": "In:Ga:Zn = 3:2:1, cooled at 10 K/ps", "note": "Over 8 values, with a standard error of about 0.2.", "r²SCAN": 20.8, "LAK": 21.2, "HSE06": 21.3, "semicore r²SCAN": 21.6}], "agreement": {"margin": 1.4, "all methods": {"on_each_member's_sign": {"agree": 4, "disagree": 0}, "on_each_pair's_order": {"agree": 4, "disagree": 0, "too_close_to_tell": 2}}, "LAK against r²SCAN": {"on_each_member's_sign": {"agree": 4, "disagree": 0}, "on_each_pair's_order": {"agree": 4, "disagree": 0, "too_close_to_tell": 2}, "mean_difference": 0.35, "mean_absolute_difference_as_percent_of_the_mean_size": 1.6, "mean_absolute_difference_in_changes_between_members_as_percent_of_their_mean_size": 3.4}, "HSE06 against r²SCAN": {"on_each_member's_sign": {"agree": 4, "disagree": 0}, "on_each_pair's_order": {"agree": 4, "disagree": 0, "too_close_to_tell": 2}, "mean_difference": 0.525, "mean_absolute_difference_as_percent_of_the_mean_size": 2.4, "mean_absolute_difference_in_changes_between_members_as_percent_of_their_mean_size": 2.5}, "semicore r²SCAN against r²SCAN": {"on_each_member's_sign": {"agree": 4, "disagree": 0}, "on_each_pair's_order": {"agree": 4, "disagree": 0, "too_close_to_tell": 2}, "mean_difference": 0.8, "mean_absolute_difference_as_percent_of_the_mean_size": 3.7, "mean_absolute_difference_in_changes_between_members_as_percent_of_their_mean_size": 5.1}}}, {"quantity": "the mean over a film of the mean size of ⁷¹Ga's C_Q over a cell's atoms, in MHz", "methods_and_checks": ["Plane-wave PAW DFT in VASP 6.6.1, with the potentials In_d, Ga_d_GW, Zn, O and H, at 450 eV, in a periodic amorphous cell of about 72 metal atoms, made self-consistent at the one k-point (¼, ¼, ¼). Each run begins with a rough one in PBEsol, which in a charged cell gives a BRMIX warning, as it starts from neutral atoms. Every run is a single point at a structure that r²SCAN relaxed in our DFT code, in a cell that a learned potential had quenched. r²SCAN and LAK are meta-GGAs, and HSE06 is a screened hybrid. A quadrupole coupling, as NMR sees it, is C_Q = eQV_zz/h, where V_zz is the largest principal value in size of the electric field gradient at the nucleus, with the atoms at rest and no spin. η is that tensor's asymmetry, from 0 to 1, and near 1 the sign of C_Q means little. Q is 2.85783 for ²H, −25.58 for ¹⁷O, 772 for ¹¹⁵In, 107 for ⁷¹Ga and 122 for ⁶⁷Zn, in mb (Pyykkö, Mol. Phys. 116, 1328, 2018), the last good to 8%. The cores are frozen, so their polarisation is left out. Semicore r²SCAN frees the s and p shells under the metals' d shells, with their _sv_GW potentials at 520 eV. In, Ga and Zn count as bonded to O within 2.65, 2.35 and 2.5 Å, and to H within 2.45, 2.2 and 2.25, and H to O within 1.3. Against PySCF's r²SCAN with all electrons in 11 small molecules, the gradients at In, Ga and Zn were on average 10 to 12% too small with the usual potentials, and 2 to 4% with semicore ones, which free the next s and p shells. With either they were about 4% too small at O, and 3% too large at H. In four cells of amorphous InGaZnO₄, semicore potentials raised In's by 10%, Ga's by 9% and Zn's by 4%. No value here is corrected for that. In five defects' cells with the usual potentials, a cutoff of 600 eV or four k-points moved an element's in r²SCAN by under 1% on average. No larger cell was tried, and no second code has repeated a film. Against seven measured couplings of Zn, Ga and O in crystalline oxides and hydroxides, r²SCAN's median miss was 20%, which misses our bar of 15%, LAK's 20% and HSE06's 18%. r²SCAN's were 20 to 26% too small at three Ga, 43% at the one Zn, and up to 17% too large at three O. With semicore potentials, which we tried afterwards, its median miss was 18%. We found none at In or H, or in a film. The methods share their atoms, so they can agree on a difference that is only the sample's scatter."], "members": [{"member": "In:Ga:Zn = 0:2:1, cooled at 10 K/ps", "note": "Over 8 values, with a standard error of about 0.3.", "r²SCAN": 16.0, "LAK": 16.0, "HSE06": 16.6, "semicore r²SCAN": 17.4}, {"member": "In:Ga:Zn = 1:2:1, cooled at 10 K/ps", "note": "Over 8 values, with a standard error of about 0.4.", "r²SCAN": 16.3, "LAK": 16.4, "HSE06": 16.9, "semicore r²SCAN": 17.8}, {"member": "In:Ga:Zn = 2:2:1, cooled at 10 K/ps", "note": "Over 8 values, with a standard error of about 0.2.", "r²SCAN": 16.1, "LAK": 16.2, "HSE06": 16.7, "semicore r²SCAN": 17.5}, {"member": "In:Ga:Zn = 3:2:1, cooled at 10 K/ps", "note": "Over 8 values, with a standard error of about 0.4.", "r²SCAN": 16.1, "LAK": 16.2, "HSE06": 16.8, "semicore r²SCAN": 17.6}], "agreement": {"margin": 0.6, "all methods": {"on_each_member's_sign": {"agree": 4, "disagree": 0}, "on_each_pair's_order": {"agree": 0, "disagree": 0, "too_close_to_tell": 6}}, "LAK against r²SCAN": {"on_each_member's_sign": {"agree": 4, "disagree": 0}, "on_each_pair's_order": {"agree": 0, "disagree": 0, "too_close_to_tell": 6}, "mean_difference": 0.075, "mean_absolute_difference_as_percent_of_the_mean_size": 0.5, "mean_absolute_difference_in_changes_between_members_as_percent_of_their_mean_size": null}, "HSE06 against r²SCAN": {"on_each_member's_sign": {"agree": 4, "disagree": 0}, "on_each_pair's_order": {"agree": 0, "disagree": 0, "too_close_to_tell": 6}, "mean_difference": 0.625, "mean_absolute_difference_as_percent_of_the_mean_size": 3.9, "mean_absolute_difference_in_changes_between_members_as_percent_of_their_mean_size": null}, "semicore r²SCAN against r²SCAN": {"on_each_member's_sign": {"agree": 4, "disagree": 0}, "on_each_pair's_order": {"agree": 0, "disagree": 0, "too_close_to_tell": 6}, "mean_difference": 1.45, "mean_absolute_difference_as_percent_of_the_mean_size": 9.0, "mean_absolute_difference_in_changes_between_members_as_percent_of_their_mean_size": null}}}, {"quantity": "the mean over a film of the mean size of ¹¹⁵In's C_Q over a cell's atoms, in MHz", "methods_and_checks": ["Plane-wave PAW DFT in VASP 6.6.1, with the potentials In_d, Ga_d_GW, Zn, O and H, at 450 eV, in a periodic amorphous cell of about 72 metal atoms, made self-consistent at the one k-point (¼, ¼, ¼). Each run begins with a rough one in PBEsol, which in a charged cell gives a BRMIX warning, as it starts from neutral atoms. Every run is a single point at a structure that r²SCAN relaxed in our DFT code, in a cell that a learned potential had quenched. r²SCAN and LAK are meta-GGAs, and HSE06 is a screened hybrid. A quadrupole coupling, as NMR sees it, is C_Q = eQV_zz/h, where V_zz is the largest principal value in size of the electric field gradient at the nucleus, with the atoms at rest and no spin. η is that tensor's asymmetry, from 0 to 1, and near 1 the sign of C_Q means little. Q is 2.85783 for ²H, −25.58 for ¹⁷O, 772 for ¹¹⁵In, 107 for ⁷¹Ga and 122 for ⁶⁷Zn, in mb (Pyykkö, Mol. Phys. 116, 1328, 2018), the last good to 8%. The cores are frozen, so their polarisation is left out. Semicore r²SCAN frees the s and p shells under the metals' d shells, with their _sv_GW potentials at 520 eV. In, Ga and Zn count as bonded to O within 2.65, 2.35 and 2.5 Å, and to H within 2.45, 2.2 and 2.25, and H to O within 1.3. Against PySCF's r²SCAN with all electrons in 11 small molecules, the gradients at In, Ga and Zn were on average 10 to 12% too small with the usual potentials, and 2 to 4% with semicore ones, which free the next s and p shells. With either they were about 4% too small at O, and 3% too large at H. In four cells of amorphous InGaZnO₄, semicore potentials raised In's by 10%, Ga's by 9% and Zn's by 4%. No value here is corrected for that. In five defects' cells with the usual potentials, a cutoff of 600 eV or four k-points moved an element's in r²SCAN by under 1% on average. No larger cell was tried, and no second code has repeated a film. Against seven measured couplings of Zn, Ga and O in crystalline oxides and hydroxides, r²SCAN's median miss was 20%, which misses our bar of 15%, LAK's 20% and HSE06's 18%. r²SCAN's were 20 to 26% too small at three Ga, 43% at the one Zn, and up to 17% too large at three O. With semicore potentials, which we tried afterwards, its median miss was 18%. We found none at In or H, or in a film. The methods share their atoms, so they can agree on a difference that is only the sample's scatter."], "members": [{"member": "In:Ga:Zn = 1:2:1, cooled at 10 K/ps", "note": "Over 8 values, with a standard error of about 6.", "r²SCAN": 212.0, "LAK": 210.0, "HSE06": 223.0, "semicore r²SCAN": 230.0}, {"member": "In:Ga:Zn = 2:2:1, cooled at 10 K/ps", "note": "Over 8 values, with a standard error of about 5.", "r²SCAN": 208.0, "LAK": 206.0, "HSE06": 220.0, "semicore r²SCAN": 227.0}, {"member": "In:Ga:Zn = 3:2:1, cooled at 10 K/ps", "note": "Over 8 values, with a standard error of about 5.", "r²SCAN": 205.0, "LAK": 203.0, "HSE06": 216.0, "semicore r²SCAN": 223.0}], "agreement": {"margin": 8.0, "all methods": {"on_each_member's_sign": {"agree": 3, "disagree": 0}, "on_each_pair's_order": {"agree": 0, "disagree": 0, "too_close_to_tell": 3}}, "LAK against r²SCAN": {"on_each_member's_sign": {"agree": 3, "disagree": 0}, "on_each_pair's_order": {"agree": 0, "disagree": 0, "too_close_to_tell": 3}, "mean_difference": -2.0, "mean_absolute_difference_as_percent_of_the_mean_size": 1.0, "mean_absolute_difference_in_changes_between_members_as_percent_of_their_mean_size": null}, "HSE06 against r²SCAN": {"on_each_member's_sign": {"agree": 3, "disagree": 0}, "on_each_pair's_order": {"agree": 0, "disagree": 0, "too_close_to_tell": 3}, "mean_difference": 11.3, "mean_absolute_difference_as_percent_of_the_mean_size": 5.4, "mean_absolute_difference_in_changes_between_members_as_percent_of_their_mean_size": null}, "semicore r²SCAN against r²SCAN": {"on_each_member's_sign": {"agree": 3, "disagree": 0}, "on_each_pair's_order": {"agree": 0, "disagree": 0, "too_close_to_tell": 3}, "mean_difference": 18.3, "mean_absolute_difference_as_percent_of_the_mean_size": 8.8, "mean_absolute_difference_in_changes_between_members_as_percent_of_their_mean_size": null}}}]}